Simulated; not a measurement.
{"formula": "Ta6RhIr", "space_group": "Pm-3", "property": "electron–phonon coupling and superconductivity", "method": {"name": "Harmonic phonons and their coupling to the electrons by linear response in PBEsol, with spin–orbit coupling, and then the isotropic Eliashberg equations, with an assumed μ* of 0.13, the conventional value (arXiv:cond-mat/9604124), which we take at the phonons' root mean square energy", "program": "dft", "known_error": "In our tests on 11 heavy superconductors it gave 0.4 to 3.4 times the measured transition temperatures, and typically 0.8 times."}, "notes": ["The mesh of phonons stands for a supercell 15 Å wide. The electrons' smearing of 0.4 eV, with which the phonons were calculated, can hide a weak charge-density wave. For the sums over the Fermi surface, the phonons and their coupling were interpolated onto a much denser mesh.", "A transition temperature of zero means that none was found down to 0.1 K.", "It's in PBEsol since we don't run r²SCAN's linear response with spin–orbit coupling."], "caution": "Some of these results are doubtful; see the notes after them.", "structure": {"cell": {"a": 5.139}, "sites": [["Ta", "6f", 0.2503, 0, 0.5], ["Rh", "1a", 0, 0, 0], ["Ir", "1b", 0.5, 0.5, 0.5]], "relaxed_in": "r²SCAN", "starting_structure": "a calculated one from the Open Quantum Materials Database"}, "values": {"electron_phonon_coupling_lambda": 0.28, "lambda_by_the_element_that_moves": {"Ta": 0.2, "Rh": 0.03, "Ir": 0.04}, "three_lowest_branches_share_of_lambda_percent": 11, "most_strongly_coupled_share_of_the_zone_that_gives_half_of_lambda_percent": 49, "superconducting_temperature_K": 0.0, "superconducting_temperature_at_other_mu_star_K": {"0.10": 0, "0.16": 0}, "superconducting_temperature_anisotropic_K": 0.0, "sommerfeld_coefficient_with_phonon_enhancement_mJ_per_K2_per_mol_of_formula_units": 9.8, "states_of_both_spins_at_fermi_level_per_eV_per_atom": 0.41, "plasma_energy_eV": 3.5, "root_mean_square_fermi_speed_1e6_m_per_s": 0.44, "coupling_weighted_logarithmic_mean_phonon_energy_meV": 16, "coupling_weighted_root_mean_square_phonon_energy_meV": 17, "lambda_times_mean_square_phonon_energy_meV2": 80, "phonon_energy_below_which_half_of_lambda_lies_meV": 15, "highest_phonon_energy_meV": 33}, "ground_state": {"method": "r²SCAN", "program": "dft", "energy_above_hull_meV_per_atom": 1, "magnetic_order": "none"}, "notes_on_the_results": {"notes": ["The values aren't for the structure given, but for the one to which it relaxes again in PBEsol without spin–orbit coupling, where its volume is 1.6% smaller.", "With an eighth of the points on the mesh for the Fermi surface, λ comes out 3% lower. The full mesh's density of states is within 3% of the converged one. The phonons' own mesh wasn't refined. The phonons were calculated directly at none of the wavevectors that would double the primitive cell, so an instability there could be missed."]}, "run_times": {"this_property": ["PBEsol single point, 2 runs (8 atoms): 3 s (5×5×5 k-mesh) and 11 s (686 k-points) on 4 vCPUs (Intel Xeon).", "PBEsol relaxation (8 atoms, 250 k-points, 5 steps): 6 s on 4 vCPUs (Intel Xeon).", "PBEsol+SOC DFPT electron–phonon coupling with its ground state, Boltzmann resistivity and Eliashberg equations (8 atoms, 6×6×6 k-mesh, 3×3×3 q-mesh, 16×16×16 fine k- and q-mesh): 20 min on 60 vCPUs (Intel Xeon).", "Together these used 20 vCPU-hours."]}}